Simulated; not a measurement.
{"formula": "MoRh5Ga4", "space_group": "P4/mmm", "property": "optical response and colour of a metal", "method": {"name": "r²SCAN", "program": "dft", "known_error": "In our tests on 21 metals, its reflectance near 633 nm missed the measured one by 4 percentage points in the median, but by 19 to 28 in copper, TiN and AuAl₂, and in an earlier test by 38 in VN."}, "notes": ["The spectrum is that of independent particles, without local fields or spin–orbit coupling. The free electrons' damping isn't calculated, but taken as 0.1 eV. The transitions between bands are smeared by 0.1 eV, and their lifetimes, which would smooth peaks and dips, are left out.", "A reflectance is a flat surface's at normal incidence, and the colour is that of its mirror reflection in daylight. They and ε are means over polarisations. The film is free-standing and has that mean ε, and the sunlight is AM1.5G. The sphere is far smaller than the wavelength, and a value for a range is a mean over photon energy. The dip is the lowest clear local minimum from 390 to 750 nm, and its place is only rough.", "The lowest plasmon is taken as the first energy at which ε₁ rises through zero with an ε₂ under 2, or under 5 if that zero is sharp. The strongest peak of energy loss can lie far higher. Over 8 eV ε₁ often grazes zero, so the plasmon can be many eV wide, and another zero could have counted. Its energy hasn't been tested against measurement."], "values": {"unscreened_plasma_energy_of_free_electrons_eV": 4.64, "least_unscreened_plasma_energy_over_polarisations_eV": 4.45, "polarisation_of_plasmon_and_onset": "none, as they are those of the mean ε", "lowest_plasmon_eV": 20.29, "interband_onset_eV": null, "reflectance_percent": {"450 nm": 52, "550 nm": 53, "633 nm": 54, "650 nm": 54}, "permittivity_at_633_nm": {"ε1": 2.4, "ε2": 22}, "dip_in_reflectance": {"wavelength_nm": 400, "reflectance_percent": 49}, "interband_ε2": {"0.5 eV": 52, "0.75 eV": 37, "1 eV": 32, "1.25 eV": 31, "1.5 eV": 27, "2 eV": 21, "3 eV": 16, "5 eV": 6.6}, "colour_CIELAB": {"L*": 78, "a*": 0, "b*": 2, "C*": 2}, "sunlight_absorbed_by_an_opaque_piece_percent": 42, "daylight_through_a_10_nm_film_percent": 21, "width_of_hyperbolic_range_eV": 0.0, "absorption_of_a_small_sphere_in_water_um2_per_um3": {"400 to 700 nm": 13, "700 to 1350 nm": 4.6}, "mean_interband_ε2_from_800_to_2500_nm": 34}, "structure": {"cell": {"a": 2.893, "c": 16.377}, "sites": [["Mo", "1a", 0, 0, 0], ["Rh", "1d", 0.5, 0.5, 0.5], ["Rh", "2h", 0.5, 0.5, 0.1124], ["Rh", "2h", 0.5, 0.5, 0.3063], ["Ga", "2g", 0, 0, 0.2086], ["Ga", "2g", 0, 0, 0.4031]], "relaxed_in": "r²SCAN", "starting_structure": "a calculated one from the Alexandria database"}, "ground_state": {"method": "r²SCAN", "program": "dft", "energy_above_hull_meV_per_atom": 20, "magnetic_order": "none"}, "notes_on_the_results": {"notes": ["The free electrons' plasma energy is 4.64 eV (4.7 across c and 4.5 along c). The mean ε₁ first rises through zero at 1.07 eV, but with an ε₂ of 34 that is too damped to count as a plasmon. The lowest zero that is sharp, or has little loss, is the plasmon at 20.29 eV.", "The mean ε₂ of the transitions between bands is already over 1 at 0.3 eV, the lowest energy that is looked at, so no onset is given. A clear window, in which it stays under 1 just above the plasmon, is looked for only where the plasmon lies under 5 eV.", "At 633 nm, by axis, ε is 5.4 + 24i across c and −3.6 + 17i along c. Depending on the polarisation, it reflects 53% across c and 56% along c, a contrast of 2 points by the unrounded values.", "The absorption of a small sphere of it in water has no strong, clear peak between 0.5 and 5 eV, but rises to 69 μm² per μm³ by 5 eV. The sphere's plasmon needs ε₁ near −3.5 and a small ε₂.", "From 0.92 eV to 2.45 eV, ε₁ is negative for one polarisation and positive for another, and that is the widest of several such stretches. But to count as hyperbolic it has to be larger in size than ε₂ in both, and no such range is 0.05 eV wide. Within that stretch it comes nearest at 1.15 eV, where ε is 9.5 + 27i across c and −19 + 48i along c."]}, "run_times": {"this_property": ["r²SCAN single point with independent-particle optics (10 atoms, 484 k-points, 242-point k-mesh for the optics, 150 bands, k·p interpolation between the k-points): 2.3 min on 4 vCPUs (AMD EPYC)."]}}